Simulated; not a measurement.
{"formula": "SrIrGe", "space_group": "P4/nmm", "property": "plasma frequency and Fermi velocity", "method": {"name": "r²SCAN+rVV10", "program": "The DFT code and BoltzTraP2 26.3.1", "known_error": "In our tests on 28 metals, its plasma frequencies missed the measured ones by 13% in the median and were mostly too high, most of all in the magnets Fe and FeSn, at 1.7 and 2.6 times the measured."}, "notes": ["BoltzTraP2 interpolated the bands from 198 irreducible k-points. The sums over the Fermi surface are at 300 K, without spin–orbit coupling. The plasma frequency is Drude's, unscreened. All electrons are taken to have one mean free path λ, which isn't calculated. Correlations that make electrons heavier are left out.", "These are the figures of the magnetic order that is given, and can change much with that order."], "caution": "The crystal's structure or ground state is in some doubt; see the notes after the results.", "values": {"plasma_frequency_eV": 2.44, "rms_fermi_velocity_1e5_m_per_s": 3.64, "resistivity_times_mean_free_path_1e-16_ohm_m2": 31.8, "lowest_plasma_frequency_eV": 2.18, "highest_plasma_frequency_eV": 2.55, "resistivity_times_mean_free_path_along_best_axis_1e-16_ohm_m2": 30.2, "resistivity_times_mean_free_path_along_worst_axis_1e-16_ohm_m2": 35.7}, "structure": {"origin_choice": 2, "cell": {"a": 4.167, "c": 8.274}, "sites": [["Sr", "2c", 0.25, 0.25, 0.3107], ["Ir", "2a", 0.75, 0.25, 0], ["Ge", "2c", 0.25, 0.25, 0.8377]], "relaxed_in": "r²SCAN+rVV10", "starting_structure": "a calculated one from the Alexandria database"}, "ground_state": {"method": "r²SCAN+rVV10", "program": "dft", "energy_above_hull_meV_per_atom": null, "magnetic_order": "antiferromagnetic"}, "notes_on_the_results": {"notes": ["The plasma frequency is 2.55 eV in the ab plane and 2.18 along c, with a root mean square of 2.44. On their own k-mesh, these sums have 0.41 states per eV and atom at the Fermi level.", "The resistivity times λ is 30.2 × 10⁻¹⁶ Ω m² in the ab plane and 35.7 along c, with a harmonic mean of 31.8.", "The remaining notes are on the crystal's structure and ground state.", "The spin density's absolute value adds up to 0.24 μB per formula unit, and the moments within atomic spheres, without their signs, to 0.03. Before it's relaxed, this state lies 2.1 meV per atom below the one without spin, and 2.0 on a finer k-mesh. Another pattern of the spins is too close in energy to rank, so the pattern is in doubt, and with it the bands near the Fermi level. DFT often gives a metal weak moments that the real one lacks, so this one's may not be real.", "A further run with spin–orbit coupling ended with markedly other moments than the ground state's, which may or may not be the coupling's doing.", "The energy above the hull has no value, since the competing phases weren't searched for spins that no one atom holds, which could lower them too. The crystal's state without spin lies at least 17 meV per atom above the hull, by our list of measured and predicted phases in the same method, and perhaps much more."]}, "run_times": {"this_property": ["r²SCAN+rVV10 single point with band energies, 3 runs (12 atoms, 288 k-points, spin-polarised): from 2.0 min (bands at 40 k-points) to 3.4 min (bands at 84 k-points) on 4 vCPUs (Intel Xeon), summing to 8.1 min.", "r²SCAN+rVV10 single point with band energies, 2 runs (12 atoms, 288 k-points, bands at 320 k-points, spin-polarised): 78 s to 2.6 min each on 16 vCPUs (Intel Xeon).", "BoltzTraP2, band interpolation and Boltzmann transport, 3 runs (12 atoms): from 4 s (16 bands, 40 irreducible k-points) to 12 s (16 bands, 198 irreducible k-points) on 4 vCPUs, summing to 21 s.", "Together these used 96 vCPU-minutes."]}}